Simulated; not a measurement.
{"formula": "GeAsTe", "space_group": "Pnna", "property": "dielectric response", "method": {"name": "r²SCAN perturbation theory for the field, and r²SCAN+rVV10 finite displacements for the vibrations, at 0 K", "program": "dft", "known_error": "In our tests against measurements, in r²SCAN, electronic permittivities of main-group and closed-shell compounds were typically 4% too high (65 crystals), and static ones under 20 were 4% off (85, mostly measured at room temperature)."}, "notes": ["In our tests on crystals that have gaps under 1.5 eV and no Pb or Bi, the electronic permittivity was up to 40% off.", "The indices and the reflectance, at normal incidence, hold well below the gap and above the vibrations, and the polarisability is by Clausius and Mossotti's relation. A single permittivity is a mean over directions, and the single index and the reflectance follow from the mean electronic permittivity. The principal indices are listed lowest first, and the birefringence is their spread.", "Tensors have x along a and y in the plane of a and b, and a Born tensor is that of the atom at its site's listed position, with a row for each direction of the field. An element's sites are numbered in the structure's order.", "The listed frequencies are harmonic, at Γ and transverse, with each degenerate set given once. Stability away from Γ wasn't calculated.", "The values leave out spin–orbit coupling.", "The remaining notes are on the crystal's structure and ground state.", "Without spin–orbit coupling, a narrow gap in r²SCAN+rVV10 of a compound of Sb, Te, Hg or Tl can be too wide as well as too narrow."], "caution": "Some of these results are doubtful; see the notes after them.", "values": {"static_permittivity": 12.2, "electronic_permittivity": 10.3, "ionic_permittivity": 1.9, "refractive_index": 3.21, "principal_refractive_indices": [2.942, 3.3, 3.376], "birefringence": 0.433, "reflectance_below_the_gap": 0.276, "electronic_polarisability_Å3_per_formula_unit": 16.0, "static_permittivity_tensor": [[13.5, 0, 0], [0, 14.0, 0], [0, 0, 9.17]], "electronic_permittivity_tensor": [[11.4, 0, 0], [0, 10.9, 0], [0, 0, 8.66]], "born_charges_e": [{"site": "Ge1", "mean": 1.86, "tensor": [[2.58, 0.17, 0], [0.51, 2.12, 0], [0, 0, 0.86]]}, {"site": "Ge2", "mean": 1.7, "tensor": [[1.64, 0, 0], [0, 2.2, 0.01], [0, 0.71, 1.27]]}, {"site": "As", "mean": -0.63, "tensor": [[-0.78, -0.58, 0.06], [-0.38, -0.6, 0.02], [-0.3, 0.28, -0.49]]}, {"site": "Te", "mean": -1.15, "tensor": [[-1.33, 0.19, 0.31], [0.1, -1.56, -0.22], [0.31, -0.01, -0.57]]}], "infrared_active_frequencies_cm-1": [38, 48, 51, 58, 76, 78, 93, 95, 102, 113, 128, 140, 156, 158, 211, 211, 220, 220, 228, 232, 241, 242, 265, 266, 285], "permittivity_that_each_adds": [0.52, 0.14, 0.01, 0.26, 0.05, 0.01, 0.13, 0.0, 0.05, 0.04, 0.02, 0.0, 0.0, 0.0, 0.22, 0.01, 0.13, 0.01, 0.01, 0.16, 0.0, 0.01, 0.07, 0.01, 0.03], "other_optical_frequencies_cm-1": [18, 34, 35, 35, 41, 42, 48, 59, 64, 65, 71, 73, 79, 90, 91, 93, 96, 100, 116, 130, 137, 155, 158, 163, 163, 173, 174, 212, 214, 214, 214, 221, 222, 228, 232, 236, 236, 241, 241, 258, 258, 265, 266, 285], "highest_polar_longitudinal_frequency_cm-1": 286}, "structure": {"cell": {"a": 5.294, "b": 10.399, "c": 12.845}, "sites": [["Ge", "4c", 0.25, 0, 0.2286], ["Ge", "4d", 0.7267, 0.25, 0.25], ["As", "8e", 0.0739, 0.5784, 0.853], ["Te", "8e", 0.0664, 0.668, 0.3974]], "relaxed_in": "r²SCAN+rVV10", "starting_structure": "a guess, made by putting other elements into another crystal's structure, and relaxing or resizing it with learned potentials"}, "ground_state": {"method": "r²SCAN+rVV10", "program": "dft", "energy_above_hull_meV_per_atom": 13, "magnetic_order": "none"}, "notes_on_the_results": {"notes": ["Light that passes straight through the layers has indices of 3.300 and 3.376, which differ by 0.076. The least direct gap is only 1.23 eV in r²SCAN+rVV10, whose gaps are usually too narrow, so the electronic permittivity and the figures that grow with it may be too large. In our tests r²SCAN's ε∞ was 7% above measurement in GaAs, but 29% in Cu₂O, whose band edge has d states.", "For a field straight across the layers the static permittivity is 9.17. Of the 1.90 that the ions add to the mean permittivity, 0.52 comes from the vibration at 38 cm⁻¹ (kinetic energy 67% Te, 22% As and 10% Ge), 0.26 from that at 58 cm⁻¹ (87% Te) and 0.22 from that at 211 cm⁻¹ (69% Ge and 28% Te). The polar vibrations' mean frequency, weighted by what each adds and taken over inverse squares, is 59 cm⁻¹.", "The lowest optical vibration's kinetic energy is 46% Te, 27% As and 27% Ge, and the highest one's 70% Ge and 23% As.", "The lowest frequency is too near zero to tell whether the crystal would distort, since for such a vibration a real one under 20 cm⁻¹ can't be told from an imaginary one.", "The structure's symmetry forbids piezoelectricity."]}, "run_times": {"this_property": ["r²SCAN+rVV10 finite-difference Γ-point phonons with their ground state (24 atoms, 36 k-points): 5.3 min on 16 vCPUs (AMD EPYC).", "r²SCAN DFPT permittivity and Born charges with their ground state (24 atoms, 36 k-points, further k-points of its own for the field's response): 1.9 min on 16 vCPUs (AMD EPYC).", "Together these used 1.9 vCPU-hours."]}}